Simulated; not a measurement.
{"formula": "Rb3Pr2HoTe6", "space_group": "C2/m", "property": "electric field gradients and quadrupole couplings", "method": {"name": "r²SCAN+rVV10", "program": "our DFT code", "known_error": "In our tests on 74 crystals, 83 quadrupole couplings of various elements lay typically 10% from the measured ones, and within 25% four times in five, though small ones can be far off."}, "notes": ["The gradients are for atoms at rest. Vzz is the tensor's principal value of largest size. A coupling is the size of eQVzz/h, for the isotope's tabulated quadrupole moment Q (Stone, IAEA, INDC(NDS)-0833, 2021). A site's number counts its element's sites in the structure's order.", "Spin–orbit coupling is left out, which can move the gradients at and beside Te. In our tests it moved some heavy elements' by next to nothing, and Bi's in Bi₂Se₃ by over half.", "Any hyperfine field from the 4f moments of Pr and Ho is left out.", "The remaining notes are on the crystal's structure and ground state.", "Pr and Ho are calculated as trivalent, with their 4f electrons held in the core, so those moments and levels are left out. Their PAW files are pslibrary's, regenerated with an added f projector that was set by agreement with VASP.", "The ground state leaves out spin–orbit coupling, which may narrow its gap.", "The gap in r²SCAN+rVV10 is typically 20 to 30% too narrow, by our tests."], "structure": {"cell": {"a": 7.935, "b": 13.746, "c": 8.851, "beta": 107.41}, "sites": [["Rb", "2a", 0, 0, 0], ["Rb", "4g", 0, 0.3299, 0], ["Pr", "4h", 0, 0.1662, 0.5], ["Ho", "2d", 0, 0.5, 0.5], ["Te", "4i", 0.2466, 0, 0.7075], ["Te", "8j", 0.23, 0.3385, 0.706]], "relaxed_in": "r²SCAN+rVV10", "starting_structure": "a calculated one from the Alexandria database"}, "values": {"sites": {"Rb1": {"Vzz_1e21_V_per_m2": -3.13, "asymmetry": 0.11, "Vzz_axis": "at 42° to its shortest bond (to Te)", "isotope": "87Rb", "quadrupole_coupling_size_MHz": 10.1, "highest_NQR_line_MHz": 5.06}, "Rb2": {"Vzz_1e21_V_per_m2": -3.03, "asymmetry": 0.02, "Vzz_axis": "at 41° to its shortest bond (to Te)", "isotope": "87Rb", "quadrupole_coupling_size_MHz": 9.79, "highest_NQR_line_MHz": 4.89}, "Pr": {"Vzz_1e21_V_per_m2": null}, "Ho": {"Vzz_1e21_V_per_m2": null}, "Te1": {"Vzz_1e21_V_per_m2": 1.84, "asymmetry": 0.03}, "Te2": {"Vzz_1e21_V_per_m2": 1.73, "asymmetry": 0.08}}}, "ground_state": {"method": "r²SCAN+rVV10", "program": "our DFT code", "energy_above_hull_meV_per_atom": 4, "magnetic_order_without_4f_moments": "none"}, "notes_on_the_results": {"notes": ["In 10²¹ V/m², Vzz comes out as +1.13 (asymmetry 0.09) at Pr and −0.58 (asymmetry 0.56) at Ho. That isn't given as a value, since the 4f electrons are frozen as a round shell, which leaves out their own gradient."]}, "run_times": {"this_property": ["Our DFT code, r²SCAN+rVV10 single point with electric field gradients (12 atoms, 100 k-points): 26 s on 16 vCPUs (Intel Xeon)."]}}